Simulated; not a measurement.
{"formula": "MnRh2Al3", "space_group": "P4/mmm", "property": "optical response and colour of a metal", "method": {"name": "r²SCAN", "program": "dft", "known_error": "In our tests on 21 metals, its reflectance near 633 nm missed the measured one by 4 percentage points in the median, but by 19 to 28 in copper, TiN and AuAl₂, and in an earlier test by 38 in VN."}, "notes": ["The spectrum is that of independent particles, without local fields or spin–orbit coupling. The free electrons' damping isn't calculated, but taken as 0.1 eV. The transitions between bands are smeared by 0.1 eV, and their lifetimes, which would smooth peaks and dips, are left out.", "A reflectance is a flat surface's at normal incidence, and the colour is that of its mirror reflection in daylight. They and ε are means over polarisations. The film is free-standing and has that mean ε, and the sunlight is AM1.5G. The sphere is far smaller than the wavelength, and a value for a range is a mean over photon energy.", "These are the figures of the magnetic order that is given, and can change much with that order. The plasma energy and colour can be far off if the moments are false.", "The lowest plasmon is taken as the first energy at which ε₁ rises through zero with an ε₂ under 2, or under 5 if that zero is sharp. The strongest peak of energy loss can lie far higher. Over 8 eV ε₁ often grazes zero, so the plasmon can be many eV wide, and another zero could have counted. Its energy hasn't been tested against measurement.", "The remaining notes are on the crystal's structure and ground state.", "r²SCAN can give a metal moments that are too large, or that the real one lacks, and can choose the wrong order."], "caution": "The crystal's structure or ground state is in some doubt; see the notes after the results.", "values": {"unscreened_plasma_energy_of_free_electrons_eV": 4.47, "least_unscreened_plasma_energy_over_polarisations_eV": 4.23, "polarisation_of_plasmon_and_onset": "along c", "lowest_plasmon_eV": 19.88, "interband_onset_eV": null, "reflectance_percent": {"450 nm": 47, "550 nm": 49, "633 nm": 51, "650 nm": 51}, "permittivity_at_633_nm": {"ε1": 0.9, "ε2": 17}, "interband_ε2": {"0.5 eV": 31, "0.75 eV": 32, "1 eV": 28, "1.25 eV": 22, "1.5 eV": 20, "2 eV": 16, "3 eV": 10, "5 eV": 6.1}, "colour_CIELAB": {"L*": 75, "a*": 0, "b*": 3, "C*": 3}, "sunlight_absorbed_by_an_opaque_piece_percent": 45, "daylight_through_a_10_nm_film_percent": 28, "width_of_hyperbolic_range_eV": 0.0, "absorption_of_a_small_sphere_in_water_um2_per_um3": {"400 to 700 nm": 18, "700 to 1350 nm": 6.4}, "mean_interband_ε2_from_800_to_2500_nm": 26}, "structure": {"cell": {"a": 2.925, "c": 9.366}, "sites": [["Mn", "1a", 0, 0, 0], ["Rh", "2g", 0, 0, 0.3373], ["Al", "1d", 0.5, 0.5, 0.5], ["Al", "2h", 0.5, 0.5, 0.1737]], "relaxed_in": "r²SCAN", "starting_structure": "a calculated one from the Alexandria database"}, "ground_state": {"method": "r²SCAN", "program": "dft", "energy_above_hull_meV_per_atom": 24, "magnetic_order": "ferromagnetic", "kind_of_order_is_decided_in_this_method": false}, "notes_on_the_results": {"notes": ["The free electrons' plasma energy is 4.47 eV (4.2 across c and 4.9 along c). The plasmon is given for light polarised along c, where the crystal conducts best. That polarisation's ε₁ first rises through zero at 3.08 eV, but with an ε₂ of 9.4 that is too damped to count as a plasmon. The lowest zero that is sharp, or has little loss, is the plasmon at 19.88 eV.", "For light polarised along c, the ε₂ of the transitions between bands is already over 1 at 0.3 eV, the lowest energy that is looked at, so no onset is given. A clear window, in which it stays under 1 just above the plasmon, is looked for only where the plasmon lies under 5 eV.", "At 633 nm, by axis, ε is 2.9 + 18i across c and −3.2 + 15i along c. Depending on the polarisation, it reflects 49% across c and 53% along c, a contrast of 4 points.", "The absorption of a small sphere of it in water has no strong, clear peak between 0.5 and 5 eV, but rises to 47 μm² per μm³ by 5 eV. The sphere's plasmon needs ε₁ near −3.5 and a small ε₂.", "From 1.19 eV to 3.08 eV, ε₁ is negative for one polarisation and positive for another, and that is the widest of several such stretches. But to count as hyperbolic it has to be larger in size than ε₂ in both, and no such range is 0.05 eV wide. Within that stretch it comes nearest at 1.84 eV, where ε is 3.6 + 17i across c and −4.4 + 17i along c.", "The remaining notes are on the crystal's structure and ground state.", "The magnetic order is undecided, since the lowest states are too close to rank with confidence."]}, "run_times": {"this_property": ["r²SCAN single point with independent-particle optics (6 atoms, 1,152 k-points, 72 bands, k·p interpolation between the k-points, spin-polarised): 92 s on 4 vCPUs (AMD EPYC)."]}}